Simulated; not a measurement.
{"formula": "MnO2", "space_group": "P4_2/m", "property": "refractive index and optical absorption", "method": {"name": "r²SCAN+U by independent particles, moved to HSE06's gap, without excitons, local fields, phonons or spin–orbit coupling", "program": "dft", "known_error": "We have no test on magnets, and in our tests on 54 other crystals with direct gaps over 1.2 eV, it missed the refractive index measured below the gap by 3% on average."}, "notes": ["In a magnet one shift for all transitions is crude, and those within an ion's own shell, which colour many such crystals, are missing.", "The onsets share the error of HSE06's gap. In our tests on 44 magnetic insulators of 3d metals, HSE06 missed the measured gap, mostly an edge of absorption, by 0.7 eV on average, and was usually too wide.", "Coordinates of k are in the reciprocal axes of the conventional cell.", "The remaining notes are on the crystal's structure and ground state.", "In our tests on oxides, the gap in r²SCAN with a U missed measured ones by 0.5 eV on average, and was about as often too wide as too narrow.", "r²SCAN+U can choose the wrong magnetic order, or give one to a crystal that really has none."], "caution": "The crystal's structure or ground state is in some doubt; see the notes after the results.", "structure": {"cell": {"a": 9.344, "c": 2.864}, "sites": [["Mn", "2c", 0, 0.5, 0], ["Mn", "4j", 0.2341, 0.0175, 0], ["O", "4j", 0.0842, 0.1525, 0], ["O", "4j", 0.1121, 0.6703, 0], ["O", "4j", 0.4049, 0.9051, 0]], "relaxed_in": "r²SCAN+U (U = 1.7 eV on Mn)", "starting_structure": "a calculated one from the Materials Project"}, "values": {"refractive_index_at_long_wavelengths": 2.23, "electronic_permittivity": 4.95, "refractive_index_at_589_nm": 2.36, "refractive_index_at_589_nm_by_polarisation": {"across c": 2.29, "along c": 2.49}, "birefringence_at_long_wavelengths": 0.176, "birefringence_at_589_nm": 0.195, "abbe_number": 12, "onset_of_direct_absorption_at_1_per_μm_eV": 3.3, "onset_above_band_gap_eV": 0.13, "onset_of_direct_absorption_at_10_per_μm_eV": 3.8, "direct_absorption_at_589_nm_per_μm": 0, "efficiency_of_an_ideal_solar_cell_0.5_μm_thick_by_direct_absorption_percent": 2.1}, "measured": ["Measured on MnO2 (phase not stated): refractive index 2.4.", "Measured on MnO2 (pyrolusite, P42/mnm): refractive index 2.4 (at 589 nm).", "Measured on MnO2 (phase not stated): refractive index 2.25 (at 589 nm)."], "ground_state": {"method": "r²SCAN+U", "program": "dft", "energy_above_hull_meV_per_atom": 27, "magnetic_order": "antiferromagnetic"}, "notes_on_the_results": {"notes": ["Every transition is moved up by 1.11 eV, which makes the least direct gap 3.26 eV, as in HSE06. The band gap in HSE06 is 3.17 eV, and without phonons nothing is absorbed between the two.", "The transition across r²SCAN+U's least direct gap, at a point near k = (0.17, 0.33, 0), is weak: its Kane energy 2|p|²/m is 0.03 eV, as a mean over polarisations (0.05 across c and 0.00 along c). The first transition at that point whose mean Kane energy is 1 eV or more lies 1.70 eV higher.", "Some polarisation reaches 1 per μm at 3.28 eV, and at 3.55 eV all of them do, a spread of 0.27 eV. By axis, it is first reached at 3.28 eV across c and 3.55 eV along c.", "Up to 10 eV, the mean ε₂, smoothed, has a peak of 9.6 at 4.7 eV.", "Sunlight (AM1.5G) offers 1.2 mA/cm² above the band gap of 3.17 eV, of which a film 500 nm thick on a mirror, with no reflection at its front, absorbs 0.8 by direct transitions. With only the radiative loss of a perfect absorber with that gap, a film's efficiency would be 2.1%.", "The remaining notes are on the crystal's structure and ground state.", "The crystal lies 27 meV per atom above another structure of this formula, a measured one (COD 1514234) in space group P4_2/mnm."]}, "run_times": {"this_property": ["HSE06 single point with band energies (18 atoms, 32 k-points, bands at 3 k-points, spin-polarised): 49 s on 16 vCPUs (AMD EPYC).", "r²SCAN+U single point with independent-particle optics, 2 runs (18 atoms, 144 k-points, spin-polarised): 50 s (1 k-point for the optics, 56 empty bands) and 9.6 min (84 empty bands) on 16 vCPUs (AMD EPYC).", "Together these used 3.0 vCPU-hours."]}}